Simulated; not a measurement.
{"formula": "AgCu2RuF8", "space_group": "P-1", "property": "electric field gradients and quadrupole couplings", "method": {"name": "r²SCAN+U (U = 3 eV on Cu)", "program": "dft", "known_error": "In our tests on 74 crystals, none a known magnet or with a U, 83 quadrupole couplings lay typically 10% from the measured ones, but small ones can be far off, and in four salts with nearly degenerate d orbitals Fe's Mössbauer splittings were mostly 1.6 to 3 times too large."}, "notes": ["The gradients are for atoms at rest. Vzz is the tensor's principal value of largest size. A coupling is the size of eQVzz/h, for the isotope's tabulated quadrupole moment Q (Stone, IAEA, INDC(NDS)-0833, 2021). A site's number counts its element's sites in the structure's order.", "The gradients are those of the magnetic state, whose order, uneven filling of the orbitals or slight distortion can give a site a gradient or an asymmetry that the structure's symmetry forbids. Where it makes a site's atoms differ, the largest is given. An NQR line leaves out the hyperfine field of that order, which would split it.", "The remaining notes are on the crystal's structure and ground state.", "r²SCAN+U can choose the wrong magnetic order, or give one to a crystal that really has none.", "Where Cu is beyond divalent, the gap and the moments can be false: r²SCAN with a U gave both to LaCuO₃, whose films are paramagnetic metals (Wang et al., arXiv:2504.07369, 2025)."], "caution": "Some of these results are doubtful; see the notes after them.", "values": {"sites": {"Ag": {"Vzz_1e21_V_per_m2": -6.54, "asymmetry": 0.92}, "Cu": {"Vzz_1e21_V_per_m2": 19.3, "asymmetry": 0.77, "Vzz_axis": "towards a neighbouring F", "isotope": "63Cu", "quadrupole_coupling_size_MHz": 103, "highest_NQR_line_MHz": 56.2}, "Ru": {"Vzz_1e21_V_per_m2": -20.4, "asymmetry": 0.28, "isotope": "101Ru", "quadrupole_coupling_size_MHz": 227, "highest_NQR_line_MHz": 66.9}, "F1": {"Vzz_1e21_V_per_m2": 14.0, "asymmetry": 0.24}, "F2": {"Vzz_1e21_V_per_m2": 13.4, "asymmetry": 0.31}, "F3": {"Vzz_1e21_V_per_m2": 13.0, "asymmetry": 0.47}, "F4": {"Vzz_1e21_V_per_m2": -8.53, "asymmetry": 0.95}}}, "structure": {"cell": {"a": 4.799, "b": 4.817, "c": 6.925, "alpha": 82.34, "beta": 81.55, "gamma": 85.4}, "sites": [["Ag", "1a", 0, 0, 0], ["Cu", "2i", 0.4723, 0.4798, 0.2353], ["Ru", "1b", 0, 0, 0.5], ["F", "2i", 0.2139, 0.8012, 0.7058], ["F", "2i", 0.2604, 0.8409, 0.2798], ["F", "2i", 0.2501, 0.3134, 0.4687], ["F", "2i", 0.3018, 0.3536, 0.989]], "relaxed_in": "r²SCAN+U (U = 3 eV on Cu)", "starting_structure": "a calculated one from the Alexandria database"}, "ground_state": {"method": "r²SCAN+U", "program": "dft", "energy_above_hull_meV_per_atom": 57, "magnetic_order": "antiferromagnetic", "kind_of_order_is_decided_in_this_method": false}, "notes_on_the_results": {"notes": ["By Löwdin's projections, Cu's d orbitals hold 9.22 electrons, and dxy + dx²−y² − (dxz + dyz)/2 − dz² is +0.63, with z along the axis of Vzz. These counts move charge from anions to cations, so they compare only between sites with like neighbours, and to about 0.03 electron. A positive imbalance makes Vzz more positive, but uneven p orbitals, which aren't counted, often outweigh it.", "Where the asymmetry is near 1, Vzz's sign and axis say little.", "The remaining notes are on the crystal's structure and ground state.", "The magnetic order is undecided, since the lowest states are too close to rank with confidence.", "The gap depends on the order: in r²SCAN+U and on the same k-points, another state, with a net moment of 3.0 μB per formula unit, has a gap that is 0.08 eV narrower.", "The electrons with a U may settle in several states, and this is the lowest that a search found in this cell.", "The crystal has moments on Ru, which has no U, and in our tests on such compounds the gap in r²SCAN+U was typically a third of HSE06's.", "The ground state leaves out spin–orbit coupling, which is strong on Ru, and can change or remove the moments, and with them the order and any gap."]}, "run_times": {"this_property": ["r²SCAN+U single point with electric field gradients (24 atoms, 144 k-points, spin-polarised): 2.4 min on 16 vCPUs (AMD EPYC).", "r²SCAN+U single point (24 atoms, 144 k-points, spin-polarised): 2.3 min on 16 vCPUs (AMD EPYC).", "Together these used 75 vCPU-minutes."]}}